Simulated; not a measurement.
{"formula": "Mg4Au3", "space_group": "R-3m", "property": "Mössbauer parameters", "of": {"nucleus": "197Au"}, "method": {"name": "r²SCAN", "program": "dft", "known_error": "Those of linear gold(I) were 11 to 38% too small, and those of square-planar gold(III) up to 1.9 mm/s off, most of all where the measured one is near zero."}, "notes": ["Spin–orbit coupling is left out, which can move the gradients at and beside Au. In our tests it moved some heavy elements' by next to nothing, and Bi's in Bi₂Se₃ by over half.", "The line was fitted to shifts from −1.47 to +2.45 mm/s, so one outside that range may be further off."], "caution": "Some of these results are doubtful; see the notes after them.", "structure": {"cell": {"a": 4.584, "c": 22.065}, "sites": [["Mg", "6c", 0, 0, 0.1273], ["Mg", "6c", 0, 0, 0.3781], ["Au", "3a", 0, 0, 0], ["Au", "6c", 0, 0, 0.2505]], "relaxed_in": "r²SCAN", "starting_structure": "a calculated one from the Alexandria database"}, "values": {"sites": {"Au1": {"isomer_shift_mm_per_s": null, "quadrupole_splitting_mm_per_s": 0.03}, "Au2": {"isomer_shift_mm_per_s": null, "quadrupole_splitting_mm_per_s": -0.18, "Vzz_1e21_V_per_m2": -1.72, "asymmetry": 0, "Vzz_axis": "along c (towards a neighbouring Mg)"}}}, "ground_state": {"method": "r²SCAN", "program": "dft", "energy_above_hull_meV_per_atom": 4, "magnetic_order": "none"}, "notes_on_the_results": {"notes": ["The parameters are for atoms at rest. Velocities are for the γ ray of 77.3 keV. The splitting has the sign of eQVzz, for the ground level's tabulated quadrupole moment Q of +547 mb (Stone, IAEA, INDC(NDS)-0833, 2021). A site's number counts its element's sites in the structure's order.", "At Au1 the isomer shift comes out as +3.41 mm/s.", "At Au1, a coarser mesh of k-points changes the quadrupole splitting by 0.02 mm/s.", "So its gradient, in 10²¹ V/m², isn't given as a value: Vzz = +0.24 along c (towards a neighbouring Mg) and η = 0.", "At Au2 the isomer shift comes out as +5.47 mm/s.", "At Au2, a coarser mesh of k-points changes the quadrupole splitting by 0.03 mm/s.", "By Löwdin's projections in the DFT code, Au1's d orbitals hold 9.82 electrons, and dxy + dx²−y² − (dxz + dyz)/2 − dz² is +0.01, with z along the axis of Vzz; Au2's d orbitals hold 9.84 electrons, and dxy + dx²−y² − (dxz + dyz)/2 − dz² is 0.00, with z along the axis of Vzz. These counts move charge from anions to cations, so they compare only between sites with like neighbours, and to about 0.03 electron. A positive imbalance makes Vzz more positive, but uneven p orbitals, which aren't counted, often outweigh it.", "The isomer shift is against a source in Pt, from the density at the nucleus by a straight line that is fitted to the measured shifts of 12 sites. It misses those by nearly a fifth of their range, so the shift isn't given as a value."]}, "run_times": {"this_property": ["r²SCAN single point with electric field gradients (7 atoms, 2,916 k-points): 38 s on 4 vCPUs (Intel Xeon).", "r²SCAN single point with electric field gradients on a coarser k-mesh as a check (7 atoms, 1,372 k-points): 9 s on 4 vCPUs (AMD EPYC).", "r²SCAN single point (7 atoms, 864 k-points): 20 s on 4 vCPUs (AMD EPYC).", "Together these used 4.5 vCPU-minutes."]}}